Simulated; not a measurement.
{"fragment": "Mo((CH3)3CN)2(CH3)Cl", "formula": "MoC9H21N2Cl", "face": "Mo(110)", "about": "Part of a network of reactions for the thermal atomic layer deposition of Mo on itself. The slab was cut from the crystal at rev-vdW-DF2's lattice (a = 3.149 Å), and is 6.7 Å thick, with its lowest 50% of atoms held. In rev-vdW-DF2's tests of this slab with Cl, CO and an adatom, a finer k-mesh than the energies' moved an energy of adsorption by up to 0.03 eV (1.5%), a wider cell (where the site was the same) by 0.02 eV (0.8%), and more held layers by 0.02 eV (0.9%), where the percentages are of those energies' mean size. ", "method": "Plane-wave PAW DFT. rev-vdW-DF2 made the structures and vibrations, from starts that learned potentials proposed, and r²SCAN+rVV10, optB88-vdW and RPBE are single points on those structures. optB88-vdW is close kin to rev-vdW-DF2, so their agreement shows little, and RPBE has no dispersion, so it binds large fragments too weakly. A star marks what is adsorbed. Each fragment is alone in its cell on a clean face, where a film that grows is crowded and rough. Energies are electronic, with no zero-point energy unless they say so. The slab is Mo100, with its lowest 50 atoms held, in a cell of 1.75 nm² by 25 Å, with a dipole correction. Its k-mesh is 2×2 shifted for structures and 3×3 for energies, which are extrapolated from a Gaussian smearing of 0.2 eV. Each energy had a search for lower electronic states. rev-vdW-DF2's also tested for a magnet, and the other methods have spin only where it found one. Free molecules and solids were relaxed in rev-vdW-DF2 too, in cells and meshes of their own, and each method has one cutoff for them and the slab. Atoms count as bonded within 1.22 times the sum of their covalent radii plus 0.1 Å, and hollows of different stacking aren't told apart. Wavenumbers are with the slab held still, so by the reduced mass the stretch of a bond to one of its atoms is too low, by up to about half where that atom is much the lighter.", "search": "The learned potential PET-MAD relaxed 112 starts, which were made by docking it at random sites. It then tried 96 changes to the lowest. Another learned potential relaxed 144 more starts. DFT relaxed 4 of the proposed structures.", "known_errors": ["Against 9 binding energies of H, O and small molecules on Ru, Rh and Ir, derived from measurements, the mean absolute error was 0.33 eV (29% of the mean size) in rev-vdW-DF2, 0.49 (43%) in r²SCAN+rVV10, 0.33 (29%) in optB88-vdW and 0.29 (25%) in RPBE. In rev-vdW-DF2, all of them were too strong. RPBE's error is mostly that of NH₃ and two alkanes, which it binds too weakly or not at all. In rev-vdW-DF2, 7 differences between them of over 0.2 eV (0.61 on average) were 25% off, and 100% had the right sign. So rev-vdW-DF2 missed our pass mark (0.2 eV and 25%, with differences under 50% off and 85% right in sign). Trends between faces are barely tested. No measured case had a halogen, a precursor or a large ligand, or was on Mo or a compound.", "In all 26 whole reactions that were checked against tabulated enthalpies (of metal halides, carbonyls and RuO₄), all four methods put the way from the gaseous precursor to the film too far uphill, by a mean 1.6 to 1.9 eV a molecule (47% to 57% of the mean size). Their spread doesn't show this error, and how it's shared among the steps is unknown.", "A random 75 early fragments were searched again, about three times as hard and from another seed. In rev-vdW-DF2 that found a state over 0.1 eV lower (3% of a mean formation energy) in 6 of them, by at most 0.8 eV. The larger ones among them had had about 50 to 65 starts on PET-MAD, where later ones have 112."], "first_starts_that_became_something_else_on_PET-MAD": {"Mo((CH3)3CN)2(CH3)* + Cl*": 53, "Mo((CH3)3CN)2Cl* + CH3*": 12, "Mo((CH3)3CN)2* + CH3* + Cl*": 2, "Mo((CH3)3CN)(CH3)Cl* + (CH3)3CN*": 2}, "formation_energy_eV": {"reaction": "Mo(solid) + 9 CH4(g) + 2 NH3(g) + HCl(g) → Mo((CH3)3CN)2(CH3)Cl* + 11 H2(g)", "rev-vdW-DF2": 1.85, "r²SCAN+rVV10": 2.14, "optB88-vdW": 1.67, "RPBE": 7.08, "range": "5.41 eV, 170% of their mean size (0.47 eV without RPBE)", "signs": "agree"}, "in_rev-vdW-DF2": {"bonded": "Mo to 4 Mo; C to 2 Mo; H to 1 Mo; N to 3 Mo (×2); Cl to 2 Mo", "bonds_to_the_slab_Å": {"Mo1–Mo(s)": [2.49, 2.56, 2.87, 2.95], "C2–Mo(s)": [2.33, 2.48], "H5–Mo(s)": [2.03], "N19–Mo(s)": [2.06, 2.14, 2.15], "N33–Mo(s)": [2.12, 2.23, 2.47], "Cl34–Mo(s)": [2.63, 2.66]}, "own_bonds_Å": {"Mo1–C2": 2.48, "Mo1–H3": 2.16, "C2–H5": 1.15, "C6–C10": 1.53, "Mo1–C11": 2.67, "C10–C11": 1.54, "C10–C15": 1.54, "C10–N19": 1.49, "C20–C24": 1.53, "C24–C25": 1.53, "C24–C29": 1.54, "Mo1–N33": 2.14, "C24–N33": 1.52, "Mo1–Cl34": 2.63}, "bader_charge_e": -2.36, "bader_charges_e": {"Mo1": 0.69, "C2": -0.46, "C6": 0.01, "C10": 0.36, "C11": -0.06, "C15": 0.0, "N19": -1.21, "C20": -0.01, "C24": 0.32, "C25": -0.01, "C29": -0.03, "N33": -1.21, "Cl34": -0.62}, "work_function_eV": {"clean": 4.84, "with_it": 3.64}, "d_band_centre_of_the_bonded_atoms_when_clean_eV": -0.2, "largest_move_of_a_slab_atom_Å": 0.2, "wavenumbers_cm-1": "52 54 64 79 92 110 115 126 134 165 176 180 192 195 210 215 218 228 238 260 264 272 297 307 309 346 350 367 373 378 382 403 472 483 493 501 537 555 574 742 745 771 830 874 876 890 901 908 910 944 981 987 987 1016 1124 1137 1178 1189 1200 1210 1228 1269 1307 1312 1329 1336 1357 1358 1387 1398 1401 1411 1419 1422 1424 1430 1432 1433 1444 1449 1480 2381 2674 2746 2813 2843 2887 2905 2913 2913 2940 2947 2952 2965 2971 2981 2987 2990 2995 2996 2999 3015", "poses_and_their_eV_above_it_on_the_structures_mesh": [["Mo to 4 Mo; C to 2 Mo; H to 1 Mo; N to 3 Mo (×2); Cl to 2 Mo", 0.0], ["Mo to 4 Mo; C to 1 Mo; H to 1 Mo; N to 3 Mo (×2); Cl to 3 Mo", 0.06], ["Mo to 3 Mo; C to 3 Mo; H to 1 Mo; N to 3 Mo; N to 2 Mo; Cl to 2 Mo", 0.32], ["Mo to 3 Mo; C to 2 Mo; H to 1 Mo; N to 2 Mo (×2); Cl to 2 Mo", 0.39]], "structure_Å": "Mo1 0.00 0.00 1.99; C2 -2.18 -1.17 2.08; H3 -1.97 -0.35 2.82; H4 -2.14 -2.12 2.63; H5 -3.30 -0.91 2.03; C6 3.08 -3.09 3.38; H7 3.54 -2.15 3.06; H8 3.11 -3.15 4.48; H9 3.68 -3.92 2.97; C10 1.63 -3.19 2.88; C11 0.81 -2.04 3.50; H12 0.59 -2.20 4.57; H13 1.39 -1.10 3.43; H14 -0.17 -2.02 2.98; C15 1.02 -4.53 3.31; H16 1.58 -5.36 2.86; H17 -0.03 -4.61 2.99; H18 1.06 -4.63 4.41; N19 1.58 -3.05 1.40; C20 0.36 3.88 3.13; H21 0.23 4.67 2.37; H22 0.21 4.37 4.11; H23 1.39 3.51 3.08; C24 -0.66 2.75 2.95; C25 -2.08 3.32 3.02; H26 -2.84 2.54 2.84; H27 -2.21 4.14 2.27; H28 -2.27 3.78 4.00; C29 -0.48 1.77 4.12; H30 -0.75 2.27 5.06; H31 -1.17 0.90 4.06; H32 0.56 1.43 4.23; N33 -0.46 2.05 1.61; Cl34 2.44 0.93 2.32; Mo(s) -0.96 -1.28 0.09; Mo(s) -1.78 1.39 0.09; Mo(s) 1.78 -1.31 0.16; Mo(s) 1.04 1.38 0.10; Mo(s) -3.60 -1.19 0.04; Mo(s) 0.08 -3.82 0.08; Mo(s) 2.87 -3.87 0.03; Mo(s) 0.06 3.88 0.03; Mo(s) 3.71 1.24 0.04"}, "notes_on_the_results": {"doubts": ["It has a ligand that touches its Mo only by another atom than the usual N, which is 3.48 Å away."]}, "run_times": ["a search for a fragment's poses with the learned potential PET-MAD (134 atoms): 2,436 s on 16 vCPUs (Intel Xeon).", "relaxations with a learned potential, and not DFT (134 atoms): 36 s on one shared H100.", "rev-vdW-DF2 relaxation of a slab, 5 runs (100 to 134 atoms): 112 to 1,148 s each on 16 vCPUs (AMD EPYC, Intel Xeon).", "rev-vdW-DF2 single point on a slab, with a search for lower electronic states, 4 runs (100 to 134 atoms): 64 to 2,266 s each on 16 vCPUs (AMD EPYC, Intel Xeon).", "r²SCAN+rVV10 single point on a slab, with a search for lower electronic states, 2 runs (100 to 134 atoms): 253 to 466 s each on 16 vCPUs (AMD EPYC).", "optB88-vdW single point on a slab, with a search for lower electronic states, 2 runs (100 to 134 atoms): 78 to 120 s each on 16 vCPUs (AMD EPYC).", "RPBE single point on a slab, with a search for lower electronic states, 2 runs (100 to 134 atoms): 63 to 115 s each on 16 vCPUs (AMD EPYC).", "rev-vdW-DF2 force constants of an adsorbate by finite differences in the DFT code, 6 runs (134 atoms): 1,417 to 4,451 s each on 16 vCPUs (AMD EPYC, Intel Xeon)."]}